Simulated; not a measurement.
{"formula": "PuFe2AsN", "space_group": "Cmcm", "property": "magnetic ground state among collinear orders", "method": {"name": "r²SCAN", "program": "dft", "known_error": "On compounds of Ce, Yb and the actinides in our tests, it told rightly whether a magnet has a net moment or is an antiferromagnet in 29 of 41, and gave moments to 30 of 43 that have no magnetic order."}, "notes": ["The moments are spins alone, and a site's is that within a sphere whose radius is about 0.4 of its atom's shortest bond.", "The values with spin–orbit coupling rest on a further run, with no atom moved and the spins started along c. All the others leave it out. A small change in an actinide's spin doesn't show that the coupling matters little.", "Moments that are too large can reverse the polarisation's sign, as they do in iron.", "A partly filled 5f shell has several states in r²SCAN, and a calculation can end in one that is up to 0.1 eV per atom above the lowest, with another gap and another ranking of the magnetic orders. In our tests, r²SCAN's volumes for metals with moments on plutonium ran from 6% too small to 10% too large.", "The moments on plutonium are the spins alone, without the orbital moment, which opposes the spin and is usually as large or larger. The real moments on plutonium, and their order, may be quite different, and in many such metals they vanish. With five 5f electrons plutonium's real moment is about 1 μB at most, and with six it is zero, so a larger spin here doesn't mean a larger real moment.", "The fillings of the 5f orbitals in these states weren't compared, so some of the difference between them may not be a coupling of the spins.", "In our tests r²SCAN made most magnetic metals' net moments too large, a few by over half. A weak moment can be several times too large, and even a large one may not be real.", "DFT can miss strong correlation in the 5f bands of plutonium, so the real states at the Fermi level may be quite different."], "caution": "Some of these results are doubtful; see the notes after them.", "structure": {"cell": {"a": 3.533, "b": 11.164, "c": 7.313}, "sites": [["Pu", "4c", 0, 0.4727, 0.25], ["Fe", "8f", 0, 0.1696, 0.0575], ["As", "4c", 0, 0.7469, 0.25], ["N", "4a", 0, 0, 0]], "relaxed_in": "r²SCAN", "starting_structure": "a calculated one from the Alexandria database"}, "values": {"magnetic_order": "ferrimagnetic", "kind_of_order_is_decided_in_this_method": true, "net_moment_μB_per_formula_unit": 1.12, "magnetisation_T": 0.18, "site_moments_μB": {"Pu": -4.37, "Fe": 2.69, "As": 0.05, "N": 0.25}, "spin_polarisation_at_fermi_level_percent": -51, "with_spin_orbit": {"sizes_of_spin_moments_μB": {"Pu": 4.15, "Fe": 2.65, "N": 0.23}, "net_spin_moment_μB_per_formula_unit": 1.22}, "without_it_on_the_same_k_points": {"sizes_of_spin_moments_μB": {"Pu": 4.38, "Fe": 2.66, "N": 0.25}, "net_spin_moment_μB_per_formula_unit": 1.0}, "list_of_orders": [{"order": "the ground state's order (spins opposed in none of the Fe–Fe pairs at 2.89 Å, all of the Fe–Pu pairs at 3.18 Å, all at 3.25 Å, none of the Fe–Fe pairs at 3.85 Å and none of the Pu–Pu pairs at 5.15 Å)", "energy_meV_per_magnetic_atom": -99}, {"order": "spins opposed in all of the Fe–Fe pairs at 2.89 Å, half of the Fe–Pu pairs at 3.18 Å, half at 3.25 Å, none of the Fe–Fe pairs at 3.85 Å and all of the Pu–Pu pairs at 5.15 Å", "energy_meV_per_magnetic_atom": -82}, {"order": "spins opposed in none of the Fe–Fe pairs at 2.89 Å, none of the Fe–Pu pairs at 3.18 Å, all at 3.25 Å, all of the Fe–Fe pairs at 3.85 Å and all of the Pu–Pu pairs at 5.15 Å", "energy_meV_per_magnetic_atom": -78}, {"order": "parallel spins", "energy_meV_per_magnetic_atom": 0}]}, "ground_state": {"method": "r²SCAN", "program": "dft", "energy_above_hull_meV_per_atom": 5}, "notes_on_the_results": {"notes": ["By their coarse meshes of k-points, the list's energies can be several meV off.", "The polarisation is averaged over about 0.1 eV, and is negative since it favours the minority spin.", "Spins are parallel out to 2.81 Å, and opposed in all of the Fe–Pu pairs at 3.15 Å and in all at 3.27 Å. The pairs that N bridges at over 140° are Fe–N–Fe at 3.88 Å (180°), all parallel; and Pu–N–Pu at 5.12 Å (180°), all parallel.", "This is the lowest state found from 22 collinear starts. The list's distances and energies, per Pu or Fe atom, are from rougher runs with fewer k-points, on the structure relaxed from parallel spins. With the two compared states relaxed and with the full k-points, this state lies 109 meV per Pu or Fe atom below parallel spins. The list leaves out further states, from −75 up."]}}